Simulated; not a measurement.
{"series": "GaN with n Zn on cation sites and n Si on cation sites, in a cell of 48 formula units, as a film at +2% strain", "what_changes": "the number n", "about": "These values are gathered from the members' own records, and the series may have further members that aren't given here. A pair of members is compared in the methods that have both. The methods disagree on it if two put it in opposite orders, each by more than any stated margin, and it's otherwise too close to tell if one is within that margin. Signs are counted likewise. A percentage is null where the mean size is within the margin. Agreement between methods doesn't show that they're right.", "quantities": [{"quantity": "the wurtzite phase's gap, in eV", "methods_and_checks": ["DFT, from structures that the learned potential PET-MAD proposed. Each semilocal functional has its own relaxations, and any other method is a single point on those of r²SCAN+rVV10. A film is a bulk cell, strained from its own composition's stress-free wurtzite phase. The gap counts a defect's level. The nearest checks against measurements follow. The HSE06 gap, against AlScN, AlBN, AlYN and ZnMgO films: 12% off on 13 values (mark 10%); the changes are 39% off; 7 of 8 go the right way. This missed our marks."], "members": [{"member": "n = 0 (Ga48N48)", "r²SCAN+rVV10": 2.12, "r²SCAN": 2.11, "PBEsol": 1.66, "LDA": 1.9, "HSE06": 3.0, "G₀W₀@r²SCAN": 3.29}, {"member": "n = 4 (Ga40Zn4Si4N48)", "r²SCAN+rVV10": 1.9, "r²SCAN": 1.9, "PBEsol": 1.45, "LDA": 1.67, "HSE06": 2.81}, {"member": "n = 8 (Ga32Zn8Si8N48)", "r²SCAN+rVV10": 1.68, "r²SCAN": 1.68, "PBEsol": 1.24, "LDA": 1.45, "HSE06": 2.61}], "agreement": {"margin": 0.03, "all methods": {"on_each_member's_sign": {"agree": 3, "disagree": 0}, "on_each_pair's_order": {"agree": 3, "disagree": 0}}, "r²SCAN against r²SCAN+rVV10": {"on_each_member's_sign": {"agree": 3, "disagree": 0}, "on_each_pair's_order": {"agree": 3, "disagree": 0}, "mean_difference": -0.00333, "mean_absolute_difference_as_percent_of_the_mean_size": 0.2, "mean_absolute_difference_in_changes_between_members_as_percent_of_their_mean_size": 2.3}, "PBEsol against r²SCAN+rVV10": {"on_each_member's_sign": {"agree": 3, "disagree": 0}, "on_each_pair's_order": {"agree": 3, "disagree": 0}, "mean_difference": -0.45, "mean_absolute_difference_as_percent_of_the_mean_size": 23.7, "mean_absolute_difference_in_changes_between_members_as_percent_of_their_mean_size": 4.5}, "LDA against r²SCAN+rVV10": {"on_each_member's_sign": {"agree": 3, "disagree": 0}, "on_each_pair's_order": {"agree": 3, "disagree": 0}, "mean_difference": -0.227, "mean_absolute_difference_as_percent_of_the_mean_size": 11.9, "mean_absolute_difference_in_changes_between_members_as_percent_of_their_mean_size": 2.3}, "HSE06 against r²SCAN+rVV10": {"on_each_member's_sign": {"agree": 3, "disagree": 0}, "on_each_pair's_order": {"agree": 3, "disagree": 0}, "mean_difference": 0.907, "mean_absolute_difference_as_percent_of_the_mean_size": 47.7, "mean_absolute_difference_in_changes_between_members_as_percent_of_their_mean_size": 11.4}}}, {"quantity": "the barrier to uniform reversal by the layered hexagonal structure, in meV per formula unit", "methods_and_checks": ["DFT, from structures that the learned potential PET-MAD proposed. Each semilocal functional has its own relaxations, and any other method is a single point on those of r²SCAN+rVV10. A film is a bulk cell, strained from its own composition's stress-free wurtzite phase. A barrier is its top over the starting state, so it leaves out the larger climb from any lower structure on the way. Barriers have no measured values. The nearest checks against measurements follow, for r²SCAN+rVV10. The steepest slope of a uniform reversal's energy against its polarisation, in stress-free cells, against alloy films' coercive fields: 4.0 times as large on 9 values (mark 50%). This missed our marks. In clamped AlScN it's 6 times. Films switch by nuclei and moving walls. That slope's relative changes, against those of coercive fields: the changes are 39% off; 12 of 14 go the right way. This met our marks."], "members": [{"member": "n = 0 (Ga48N48)", "r²SCAN+rVV10": 486.6, "r²SCAN": 486.4, "PBEsol": 464.2, "LDA": 485.2, "HSE06": 491.6, "RPA@r²SCAN": 494.3}, {"member": "n = 4 (Ga40Zn4Si4N48)", "r²SCAN+rVV10": 460.0, "r²SCAN": 461.5, "PBEsol": 433.1, "LDA": 451.1, "HSE06": 468.8}, {"member": "n = 8 (Ga32Zn8Si8N48)", "r²SCAN+rVV10": 479.6, "r²SCAN": 480.2, "PBEsol": 449.0, "LDA": 466.8, "HSE06": 487.9}], "agreement": {"margin": 2.0, "all methods": {"on_each_member's_sign": {"agree": 3, "disagree": 0}, "on_each_pair's_order": {"agree": 3, "disagree": 0}}, "r²SCAN against r²SCAN+rVV10": {"on_each_member's_sign": {"agree": 3, "disagree": 0}, "on_each_pair's_order": {"agree": 3, "disagree": 0}, "mean_difference": 0.633, "mean_absolute_difference_as_percent_of_the_mean_size": 0.2, "mean_absolute_difference_in_changes_between_members_as_percent_of_their_mean_size": 6.4}, "PBEsol against r²SCAN+rVV10": {"on_each_member's_sign": {"agree": 3, "disagree": 0}, "on_each_pair's_order": {"agree": 3, "disagree": 0}, "mean_difference": -26.6, "mean_absolute_difference_as_percent_of_the_mean_size": 5.6, "mean_absolute_difference_in_changes_between_members_as_percent_of_their_mean_size": 30.8}, "LDA against r²SCAN+rVV10": {"on_each_member's_sign": {"agree": 3, "disagree": 0}, "on_each_pair's_order": {"agree": 3, "disagree": 0}, "mean_difference": -7.7, "mean_absolute_difference_as_percent_of_the_mean_size": 1.6, "mean_absolute_difference_in_changes_between_members_as_percent_of_their_mean_size": 42.9}, "HSE06 against r²SCAN+rVV10": {"on_each_member's_sign": {"agree": 3, "disagree": 0}, "on_each_pair's_order": {"agree": 3, "disagree": 0}, "mean_difference": 7.37, "mean_absolute_difference_as_percent_of_the_mean_size": 1.5, "mean_absolute_difference_in_changes_between_members_as_percent_of_their_mean_size": 14.3}}}, {"quantity": "the barrier on the lowest free path found, in meV per formula unit", "methods_and_checks": ["DFT, from structures that the learned potential PET-MAD proposed. Each semilocal functional has its own relaxations, and any other method is a single point on those of r²SCAN+rVV10. A film is a bulk cell, strained from its own composition's stress-free wurtzite phase. A barrier is its top over the starting state, so it leaves out the larger climb from any lower structure on the way. On a free path the rows of atoms needn't reverse in step, so its barrier depends on the cell's size. The main method is r²SCAN+rVV10. The other methods have only the saddle that is highest in the main one. Barriers have no measured values. The nearest checks against measurements follow, for r²SCAN+rVV10. The steepest slope of a uniform reversal's energy against its polarisation, in stress-free cells, against alloy films' coercive fields: 4.0 times as large on 9 values (mark 50%). This missed our marks. In clamped AlScN it's 6 times. Films switch by nuclei and moving walls. That slope's relative changes, against those of coercive fields: the changes are 39% off; 12 of 14 go the right way. This met our marks."], "members": [{"member": "n = 0 (Ga48N48)", "r²SCAN+rVV10": 114.9, "r²SCAN": 109.5, "PBEsol": 107.8, "LDA": 115.0, "HSE06": 108.0}, {"member": "n = 4 (Ga40Zn4Si4N48)", "r²SCAN+rVV10": 99.6, "r²SCAN": 94.4, "PBEsol": 93.4, "LDA": 100.0, "HSE06": 92.5}, {"member": "n = 8 (Ga32Zn8Si8N48)", "r²SCAN+rVV10": 99.3, "r²SCAN": 94.2, "PBEsol": 92.2, "LDA": 98.4, "HSE06": 92.4}], "agreement": {"margin": 2.0, "all methods": {"on_each_member's_sign": {"agree": 3, "disagree": 0}, "on_each_pair's_order": {"agree": 2, "disagree": 0, "too_close_to_tell": 1}}, "r²SCAN against r²SCAN+rVV10": {"on_each_member's_sign": {"agree": 3, "disagree": 0}, "on_each_pair's_order": {"agree": 2, "disagree": 0, "too_close_to_tell": 1}, "mean_difference": -5.23, "mean_absolute_difference_as_percent_of_the_mean_size": 5.0, "mean_absolute_difference_in_changes_between_members_as_percent_of_their_mean_size": 1.9}, "PBEsol against r²SCAN+rVV10": {"on_each_member's_sign": {"agree": 3, "disagree": 0}, "on_each_pair's_order": {"agree": 2, "disagree": 0, "too_close_to_tell": 1}, "mean_difference": -6.8, "mean_absolute_difference_as_percent_of_the_mean_size": 6.5, "mean_absolute_difference_in_changes_between_members_as_percent_of_their_mean_size": 5.8}, "LDA against r²SCAN+rVV10": {"on_each_member's_sign": {"agree": 3, "disagree": 0}, "on_each_pair's_order": {"agree": 2, "disagree": 0, "too_close_to_tell": 1}, "mean_difference": -0.133, "mean_absolute_difference_as_percent_of_the_mean_size": 0.4, "mean_absolute_difference_in_changes_between_members_as_percent_of_their_mean_size": 8.3}, "HSE06 against r²SCAN+rVV10": {"on_each_member's_sign": {"agree": 3, "disagree": 0}, "on_each_pair's_order": {"agree": 2, "disagree": 0, "too_close_to_tell": 1}, "mean_difference": -6.97, "mean_absolute_difference_as_percent_of_the_mean_size": 6.7, "mean_absolute_difference_in_changes_between_members_as_percent_of_their_mean_size": 1.3}}}, {"quantity": "the polarisation that reverses by the layered hexagonal structure, in μC/cm²", "methods_and_checks": ["DFT, from structures that the learned potential PET-MAD proposed. Each semilocal functional has its own relaxations, and any other method is a single point on those of r²SCAN+rVV10. A film is a bulk cell, strained from its own composition's stress-free wurtzite phase. The nearest checks against measurements follow, for r²SCAN+rVV10. The polarisation, against the remanent one of AlScN, AlBN, AlYN, AlGdN, GaScN and ZnMgO films: 7% off on 15 values (mark 10%); the changes are 37% off; 6 of 6 go the right way. This met our marks."], "members": [{"member": "n = 0 (Ga48N48)", "r²SCAN+rVV10": 126.8, "r²SCAN": 126.2, "PBEsol": 126.3, "LDA": 128.9}, {"member": "n = 4 (Ga40Zn4Si4N48)", "r²SCAN+rVV10": 128.2, "r²SCAN": 127.8, "PBEsol": 127.9, "LDA": 130.3}, {"member": "n = 8 (Ga32Zn8Si8N48)", "r²SCAN+rVV10": 129.7, "r²SCAN": 129.3, "PBEsol": 129.5, "LDA": 132.0}], "agreement": {"margin": 0.3, "all methods": {"on_each_member's_sign": {"agree": 3, "disagree": 0}, "on_each_pair's_order": {"agree": 3, "disagree": 0}}, "r²SCAN against r²SCAN+rVV10": {"on_each_member's_sign": {"agree": 3, "disagree": 0}, "on_each_pair's_order": {"agree": 3, "disagree": 0}, "mean_difference": -0.467, "mean_absolute_difference_as_percent_of_the_mean_size": 0.4, "mean_absolute_difference_in_changes_between_members_as_percent_of_their_mean_size": 6.9}, "PBEsol against r²SCAN+rVV10": {"on_each_member's_sign": {"agree": 3, "disagree": 0}, "on_each_pair's_order": {"agree": 3, "disagree": 0}, "mean_difference": -0.333, "mean_absolute_difference_as_percent_of_the_mean_size": 0.3, "mean_absolute_difference_in_changes_between_members_as_percent_of_their_mean_size": 10.3}, "LDA against r²SCAN+rVV10": {"on_each_member's_sign": {"agree": 3, "disagree": 0}, "on_each_pair's_order": {"agree": 3, "disagree": 0}, "mean_difference": 2.17, "mean_absolute_difference_as_percent_of_the_mean_size": 1.7, "mean_absolute_difference_in_changes_between_members_as_percent_of_their_mean_size": 6.9}}}]}